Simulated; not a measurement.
{"formula": "CaIr6Ga12", "space_group": "R-3m", "property": "relaxed structure and formation energy", "method": {"name": "r²SCAN", "program": "our DFT code", "known_error": "On alloys and other crystals with few anions or none in our tests, it missed measured formation enthalpies by 0.05 eV per atom and volumes by 1.5% on average. Its competing phases and elements may have used any of our builds. Put on one zero, their energies agreed within 0.13 meV per atom in nine of ten, but about one magnetic run in fifty ended in another state."}, "notes": ["A learned potential took the relaxation's first steps, and DFT finished it. No distortion of lower symmetry was looked for, except any that an order of spins or orbitals brings, so the crystal may be unstable against one.", "The values with spin–orbit coupling rest on a further run, with no atom moved. All the others leave it out. In our tests on six compounds, our DFT code and VASP differed by 0.01 eV per atom on average in the coupling's effect on the formation energy.", "The hull is built from a list of measured and predicted phases of these elements, in the same method. Most of those were relaxed by a learned potential and then loosely by DFT, which in a few left the potential's cell as it was.", "In our tests the cohesive energies of 22 transition metals missed by 0.4 eV per atom on average, and a compound carries its elements' errors in proportion.", "The states at the Fermi level are averaged over about 0.1 eV.", "A label such as Ga1 counts that element's sites, in the structure's order.", "The formation energy is relative to fcc Ca, fcc Ir and α-Ga.", "Our list of phases has no other structure of this formula, so none was compared."], "values": {"formation_energy_eV_per_atom": -0.473, "energy_above_hull_meV_per_atom": 85, "cohesive_energy_eV_per_atom": 4.62, "band_gap_eV": 0.0, "states_at_fermi_level_per_eV_per_atom": 0.3, "unenhanced_sommerfeld_coefficient_mJ_per_K2_per_mol_of_atoms": 0.7, "density_g_per_cm3": 10.49, "volume_Å3_per_atom": 16.91, "magnetic_order": "none", "formation_energy_with_spin_orbit_eV_per_atom": -0.46, "band_gap_with_spin_orbit_eV": 0.0, "states_at_fermi_level_with_spin_orbit_per_eV_per_atom": 0.32, "dimensions_of_bonding": 3, "is_polar": false, "nearest_neighbours_Å": {"Ir–Ga": 2.51, "Ca–Ga": 3.24}, "neighbours": {"Ca": "18 Ga (6 at 3.24 and 12 at 3.83 Å)", "Ir": "8 Ga at 2.51 to 2.85 Å and 2 Ir at 3.11 Å", "Ga1": "4 Ir (2 at 2.54 and 2 at 2.56 Å), 7 Ga at 2.67 to 3.34 Å and 2 Ca at 3.83 Å", "Ga2": "4 Ir (1 at 2.51, 2 at 2.55 and 1 at 2.85 Å), 5 Ga (2 at 2.69, 1 at 2.92 and 2 at 3.21 Å) and 1 Ca at 3.24 Å"}, "shortest_distances_of_other_pairs_Å": {"Ca–Ir": 3.94}, "lowest_mixture_of_other_formulas": [{"formula": "Ir3Ga5", "space_group": "P-4n2", "share_of_atoms": 0.632, "formation_energy_eV_per_atom": -0.517, "structure_is_from": "the Materials Project"}, {"formula": "Ca2Ir3Ga9", "space_group": "Cmcm", "share_of_atoms": 0.368, "formation_energy_eV_per_atom": -0.627, "structure_is_by_analogy": true}], "energy_above_that_mixture_meV_per_atom": 85}, "structure": {"cell": {"a": 11.442, "c": 8.5}, "sites": [["Ca", "3a", 0, 0, 0], ["Ir", "18h", 0.1372, 0.8628, 0.5894], ["Ga", "18g", 0.3832, 0, 0.5], ["Ga", "18h", 0.0937, 0.9063, 0.3121]], "relaxed_in": "r²SCAN", "before_relaxation": {"source": "a calculated one from the Alexandria database", "space_group": "R-3m", "cell": {"a": 11.535, "c": 8.615}, "sites": [["Ca", "3a", 0, 0, 0], ["Ir", "18h", 0.1378, 0.8622, 0.5883], ["Ga", "18g", 0.3836, 0, 0.5], ["Ga", "18h", 0.0934, 0.9066, 0.312]]}}, "notes_on_the_results": {"notes": ["No lower state came from starting with parallel spins."]}, "run_times": {"relaxation_and_ground_state": ["The learned potential PET-MAD, first guess at the structure, which DFT may not use (19 atoms): 18 s on 4 vCPUs (AMD EPYC).", "Our DFT code, r²SCAN single point, 2 runs (19 atoms): 16 s (100 k-points, light settings) and 22 s (28 k-points, spin-polarised) on 4 vCPUs (Intel Xeon).", "Our DFT code, r²SCAN single point, 3 runs (19 atoms): from 7 s (7×7×7 k-mesh) to 15 s (100 k-points, spin-polarised, light settings) on 16 vCPUs, summing to 36 s.", "Our DFT code, r²SCAN relaxation, 2 runs (19 atoms): 16 s (5×5×5 k-mesh, 5 steps) and 25 s (7×7×7 k-mesh, 4 steps) on 16 vCPUs (Intel Xeon).", "Our DFT code, r²SCAN single point with band energies (19 atoms, 175 k-points, bands at 103 k-points): 27 s on 16 vCPUs (Intel Xeon).", "Our DFT code, r²SCAN single point with density of states (19 atoms, 4×4×4 k-mesh, 8×8×8 k-mesh for the density of states): 8 s on 16 vCPUs (AMD EPYC).", "Our DFT code, r²SCAN+SOC single point with density of states (19 atoms, 4×4×4 k-mesh, 8×8×8 k-mesh for the density of states): 28 s on 16 vCPUs (AMD EPYC).", "Together these used 41 vCPU-minutes."]}}